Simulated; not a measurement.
{"formula": "SrCa2IrO6", "space_group": "P2_1/c", "property": "Mössbauer parameters", "of": {"nucleus": "193Ir"}, "method": {"name": "r²SCAN", "program": "dft", "known_error": "These runs use the DFT code's usual PAW data, as the ground state did."}, "notes": ["The hyperfine field rests on the calculated magnetic order, leaves out its orbital and dipolar parts, which can be as large, and isn't given as a value. It has hardly been tested at this nucleus, and may be several times off.", "Spin–orbit coupling is left out, which can move the gradients at and beside Ir. In our tests it moved some heavy elements' by next to nothing, and Bi's in Bi₂Se₃ by over half.", "The gradients are those of the magnetic state, whose order, uneven filling of the orbitals or slight distortion can give a site a gradient or an asymmetry that the structure's symmetry forbids.", "The gradient at Ir depends on how its open d shell is filled, which spin–orbit coupling, left out here, can change. In our tests on four salts of Fe with nearly degenerate d orbitals, the splittings were mostly 1.6 to 3 times too large.", "The remaining notes are on the crystal's structure and ground state.", "With spin–orbit coupling a gap in r²SCAN is usually too narrow, so it needn't be nearer the real one than the gap without.", "The magnetic orders were compared without spin–orbit coupling, which is strong on Ir, and can change which is lowest.", "r²SCAN can choose the wrong magnetic order, or give one to a crystal that really has none."], "caution": "The crystal's structure or ground state is in some doubt; see the notes after the results.", "structure": {"cell": {"a": 5.574, "b": 6.012, "c": 9.799, "beta": 123.74}, "sites": [["Sr", "2a", 0, 0, 0], ["Ca", "4e", 0.2175, 0.0495, 0.7293], ["Ir", "2d", 0.5, 0, 0.5], ["O", "4e", 0.1735, 0.1617, 0.4637], ["O", "4e", 0.2518, 0.7393, 0.4052], ["O", "4e", 0.4095, 0.0891, 0.2856]], "relaxed_in": "r²SCAN", "starting_structure": "a calculated one from the Alexandria database"}, "values": {"sites": {"Ir": {"isomer_shift_mm_per_s": 0.93, "quadrupole_splitting_mm_per_s": -1.11, "Vzz_1e21_V_per_m2": -6.87, "asymmetry": 0.56, "Vzz_axis": "towards a neighbouring O", "contact_hyperfine_field_T": null}}}, "ground_state": {"method": "r²SCAN", "program": "dft", "energy_above_hull_meV_per_atom": 72, "magnetic_order": "antiferromagnetic"}, "notes_on_the_results": {"notes": ["The parameters are for atoms at rest. Velocities are for the γ ray of 73 keV. The splitting has the sign of eQVzz, for the ground level's tabulated quadrupole moment Q of +751 mb (Stone, IAEA, INDC(NDS)-0833, 2021).", "At Ir the calculation gives a contact hyperfine field of size 91.8 T.", "By Löwdin's projections in the DFT code, Ir's d orbitals hold 6.50 electrons, and dxy + dx²−y² − (dxz + dyz)/2 − dz² is +0.02, with z along the axis of Vzz. These counts move charge from anions to cations, so they compare only between sites with like neighbours, and to about 0.03 electron. A positive imbalance makes Vzz more positive, but uneven p orbitals, which aren't counted, often outweigh it.", "The isomer shift is against Ir metal, from the density at the nucleus by a straight line that is fitted to the measured shifts of 7 sites. So few sites make the known error itself unsure, and five of them are complex ions, which we calculated in salts of our own choice.", "The remaining notes are on the crystal's structure and ground state.", "The ground state's band edges weren't searched for again with spin–orbit coupling, so its gap with that may be too wide.", "Without a U, the gap in r²SCAN of a compound with moments on an open d shell can be several times too narrow."]}, "run_times": {"this_property": ["r²SCAN single point with electric field gradients (40 atoms, 72 k-points, spin-polarised): 36 s on 16 vCPUs (Intel Xeon).", "r²SCAN single point (40 atoms, 72 k-points, spin-polarised): 73 s on 16 vCPUs (AMD EPYC).", "Together these used 29 vCPU-minutes."]}}